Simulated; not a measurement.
{"formula": "HfNb3Mn8", "space_group": "Cm", "property": "orbital make-up of the electronic states", "method": {"name": "r²SCAN, with Löwdin's projections of the states", "program": "our DFT code", "known_error": "In our tests on 61 crystals, our DFT code and VASP agreed within 0.05 eV on a centre and 1 point on a share nine times in ten, but another choice of orbitals often changes a share by 10 to 60% of itself, and typically moves a centre by 0.1 eV, or by 0.3 for an early metal's d and 0.7 for a metal's p."}, "notes": ["Our DFT code projects the states on free atoms' orbitals, made orthogonal by Löwdin's method, and our own script averages over energy, so counts and shares are approximate.", "A shell's centre is the mean energy of the middle 80% of its filled states, over all its element's atoms, and its marks are the means around their 10% and 90% points. Its count includes its share of the bonds, so a formally empty shell has one too.", "Energies are from the Fermi level, and states are counted down to −12 eV, or −17 for Hf 5d and Nb 4d. A shell may have gaps between its marks, so its centre is a mean and needn't be a level. Weight in a distant band can pull a mark far out, and the centre too.", "Densities of states are of both spins, and are converged to about 5%, except beside narrow peaks and in dips. Those at the Fermi level are averaged over about 0.1 eV, so beside a steep edge they take in its tail.", "The rest of the states lies in shells that aren't named, such as most elements' outer s, or in no orbital, as between the atoms. Most metals' empty p shells aren't projected on, so their neighbours' counts and shares take in part of that weight.", "These states are calculated without spin–orbit coupling, which would split Hf 5d.", "The remaining notes are on the crystal's structure and ground state.", "A non-collinear magnetic order, of which none was calculated, may be lower.", "r²SCAN can give a metal moments that are too large, or that the real one lacks, and can choose the wrong order.", "r²SCAN's large moments on Mn made several metals' volumes over 5% too large in our tests."], "caution": "The crystal's structure or ground state is in some doubt; see the notes after the results.", "values": {"filled_shells": {"Hf 5d": {"electrons_per_atom": 3.2, "centre_eV": -2.11, "lower_mark_eV": -4.4, "upper_mark_eV": -0.5}, "Nb 4d": {"electrons_per_atom": 4.4, "centre_eV": -1.93, "lower_mark_eV": -4.3, "upper_mark_eV": -0.4}, "Mn 3d": {"electrons_per_atom": 5.7, "centre_eV": -2.85, "lower_mark_eV": -4.2, "upper_mark_eV": -0.9}}, "states_at_the_fermi_level_per_eV_per_atom": 0.77, "mean_states_per_eV_per_atom_in_ranges_from_the_fermi_level": {"−1.5 to 0 eV": 1.08, "−0.3 to 0 eV": 0.66, "0 to 0.3 eV": 0.71, "0 to 1.5 eV": 1.1}, "shares_at_the_fermi_level_percent": {"Mn 3d": 44, "Nb 4d": 36, "Hf 5d": 7, "the rest": 13}, "states_at_the_fermi_level_per_eV_per_atom_of_its_element": {"Hf 5d": 0.67, "Nb 4d": 1.09, "Mn 3d": 0.51}}, "structure": {"cell": {"a": 8.659, "b": 5.125, "c": 8.097, "beta": 90.17}, "sites": [["Hf", "2a", 0, 0, 0], ["Nb", "2a", 0.006, 0, 0.3686], ["Nb", "2a", 0.317, 0, 0.8581], ["Nb", "2a", 0.3196, 0, 0.503], ["Mn", "2a", 0.4869, 0, 0.1886], ["Mn", "2a", 0.6578, 0, 0.9329], ["Mn", "2a", 0.6624, 0, 0.4333], ["Mn", "2a", 0.832, 0, 0.6819], ["Mn", "4b", 0.071, 0.2477, 0.6812], ["Mn", "4b", 0.2496, 0.2472, 0.1827]], "relaxed_in": "r²SCAN", "starting_structure": "a calculated one from the Alexandria database"}, "ground_state": {"method": "r²SCAN", "program": "our DFT code", "energy_above_hull_meV_per_atom": 0, "magnetic_order": "antiferromagnetic"}, "notes_on_the_results": {"notes": ["Within 1.5 eV of the Fermi level the density of states, per eV and atom and averaged over about 0.1 eV, is highest (1.59) at −1.10 eV. It stays above half of that from −2.18 to −0.33 eV, which reaches beyond those 1.5 eV. Within 1.5 eV of the Fermi level it is lowest (0.61) at −0.20 eV.", "The remaining notes are on the crystal's structure and ground state.", "The crystal's relaxation began in space group P3m1 with 12 atoms in the primitive cell, and didn't keep that symmetry.", "Against the structure on which the magnetic orders were first compared, the lowest one's relaxation strains the crystal by up to 2.2% and shifts atoms by up to 0.14 Å."]}, "run_times": {"this_property": ["Our DFT code, r²SCAN single point with density of states (24 atoms, 140 k-points, 832-point k-mesh for the density of states, spin-polarised): 6.5 min on 16 vCPUs (AMD EPYC)."]}}